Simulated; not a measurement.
{"formula": "Ta8Mn", "space_group": "I4/mmm", "property": "relaxed structure and formation energy", "method": {"name": "r²SCAN", "program": "dft", "known_error": "On magnetic metals in our tests, it missed measured formation enthalpies by 0.08 eV per atom and volumes by 2% on average. Its competing phases and elements may have used any of our builds. Put on one zero, their energies agreed within 0.13 meV per atom in nine of ten, but about one magnetic run in fifty ended in another state."}, "notes": ["A learned potential took the relaxation's first steps, and DFT finished it. No distortion of lower symmetry was looked for, except any that an order of spins or orbitals brings, so the crystal may be unstable against one.", "The values with spin–orbit coupling rest on a further run, with no atom moved and the spins started along c. All the others leave it out.", "The hull is built from a list of measured and predicted phases of these elements, in the same method. Most of those were relaxed by a learned potential and then loosely by DFT, which in a few left the potential's cell as it was.", "In our tests the cohesive energies of 22 transition metals missed by 0.4 eV per atom on average, and a compound carries its elements' errors in proportion.", "The states at the Fermi level are averaged over about 0.1 eV.", "A label such as Ta1 counts that element's sites, in the structure's order.", "The formation energy is relative to bcc Ta and antiferromagnetic δ-Mn (lower in r²SCAN than its usual form).", "Our list of phases has no other structure of this formula, so none was compared.", "r²SCAN can give a metal moments that are too large, or that the real one lacks, and can choose the wrong order."], "values": {"formation_energy_eV_per_atom": 0.025, "energy_above_hull_meV_per_atom": 62, "cohesive_energy_eV_per_atom": 7.41, "band_gap_eV": 0.0, "states_at_fermi_level_per_eV_per_atom": 1.1, "unenhanced_sommerfeld_coefficient_mJ_per_K2_per_mol_of_atoms": 2.58, "density_g_per_cm3": 15.85, "volume_Å3_per_atom": 17.49, "magnetic_order": "ferromagnetic", "kind_of_order_is_decided_in_this_method": true, "net_moment_μB_per_formula_unit": 1.77, "formation_energy_with_spin_orbit_eV_per_atom": 0.022, "band_gap_with_spin_orbit_eV": 0.0, "states_at_fermi_level_with_spin_orbit_per_eV_per_atom": 1.11, "dimensions_of_bonding": 3, "is_polar": false, "nearest_neighbours_Å": {"Ta–Mn": 2.8, "Ta–Ta": 2.82}, "neighbours": {"Ta1": "2 Mn at 2.80 Å and 12 Ta at 2.82 to 3.32 Å", "Ta2": "13 Ta (8 at 2.82 to 2.86 and 5 at 3.27 to 3.32 Å) and 1 Mn at 3.22 Å", "Mn": "12 Ta (8 at 2.80 and 4 at 3.22 Å)"}, "shortest_distances_of_other_pairs_Å": {"Mn–Mn": 3.32}, "lowest_mixture_of_other_formulas": [{"formula": "Ta", "space_group": "P-42_1m", "share_of_atoms": 0.778, "formation_energy_eV_per_atom": -0.01, "lies_below_the_elements_reference": true, "structure_is_from": "the Materials Project"}, {"formula": "TaMn", "space_group": "Pm-3m", "share_of_atoms": 0.222, "formation_energy_eV_per_atom": -0.131, "structure_is_by_analogy": true}], "energy_above_that_mixture_meV_per_atom": 62}, "structure": {"cell": {"a": 9.731, "c": 3.324}, "sites": [["Ta", "8h", 0.3359, 0.3359, 0], ["Ta", "8i", 0.3311, 0, 0], ["Mn", "2a", 0, 0, 0]], "relaxed_in": "r²SCAN", "before_relaxation": {"source": "a calculated one from the Alexandria database", "space_group": "I4/mmm", "cell": {"a": 9.835, "c": 3.246}, "sites": [["Ta", "8h", 0.3406, 0.3406, 0], ["Ta", "8i", 0.3324, 0, 0], ["Mn", "2a", 0, 0, 0]]}}, "notes_on_the_results": {"notes": ["The relaxed crystal is itself among the listed phases, one from Alexandria."]}, "run_times": {"relaxation_and_ground_state": ["The learned potential PET-OMat, first guess at the structure, which DFT may not use (9 atoms): 10 s on 4 vCPUs (AMD EPYC).", "r²SCAN single point, 23 runs: from 5 s (9 atoms, 320 k-points, light settings) to 3.4 min (36 atoms, 96 k-points, spin-polarised, light settings) on 4 vCPUs, summing to 22 min.", "r²SCAN single point, 2 runs (spin-polarised): 7 s (9 atoms, 648 k-points) and 98 s (36 atoms, 80 k-points, light settings) on 16 vCPUs.", "r²SCAN relaxation, 3 runs: from 11 s (9 atoms, 375 k-points, 6 steps) to 1.9 min (18 atoms, 160 k-points, spin-polarised, 5 steps) on 4 vCPUs, summing to 3.7 min.", "r²SCAN relaxation, 2 runs (spin-polarised): 4 s (9 atoms, 648 k-points, 5 steps) and 5 s (18 atoms, 324 k-points, 4 steps) on one H100 GPU.", "r²SCAN single point with band energies (9 atoms, 648 k-points, bands at 134 k-points, spin-polarised): 70 s on 4 vCPUs (Intel Xeon 6975P-C).", "r²SCAN single point with density of states (9 atoms, 135 k-points, 1,080-point k-mesh for the density of states, spin-polarised): 25 s on 4 vCPUs (Intel Xeon 6975P-C).", "r²SCAN+SOC single point with density of states (9 atoms, 135 k-points, 1,080-point k-mesh for the density of states): 49 s on 4 vCPUs (Intel Xeon 6975P-C).", "Together these used 2.4 vCPU-hours and 9 s of an H100."]}}